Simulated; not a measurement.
{"formula": "La2SbS", "space_group": "P-3m1", "property": "relaxed structure and formation energy", "method": {"name": "r²SCAN+rVV10", "program": "dft"}, "notes": ["A learned potential took the relaxation's first steps, and DFT finished it. No distortion of lower symmetry was looked for, except any that an order of spins or orbitals brings, so the crystal may be unstable against one.", "The values with spin–orbit coupling rest on a further run, with no atom moved. All the others leave it out.", "The hull is built from a list of measured and predicted phases of these elements, in the same method. Most of those were relaxed by a learned potential and then loosely by DFT, which in a few left the potential's cell as it was.", "The states at the Fermi level are averaged over about 0.1 eV.", "A label such as La1 counts that element's sites, in the structure's order.", "The formation energy is relative to double hcp La, rhombohedral Sb and orthorhombic S₈."], "caution": "Some of these results are doubtful; see the notes after them.", "values": {"formation_energy_eV_per_atom": -1.948, "energy_above_hull_meV_per_atom": 45, "cohesive_energy_eV_per_atom": 5.53, "band_gap_eV": 0.0, "states_at_fermi_level_per_eV_per_atom": 0.42, "unenhanced_sommerfeld_coefficient_mJ_per_K2_per_mol_of_atoms": 1.0, "density_g_per_cm3": 6.02, "volume_Å3_per_atom": 29.77, "magnetic_order": "none", "formation_energy_with_spin_orbit_eV_per_atom": -1.951, "band_gap_with_spin_orbit_eV": 0.0, "states_at_fermi_level_with_spin_orbit_per_eV_per_atom": 0.43, "dimensions_of_bonding": 3, "is_polar": false, "nearest_neighbours_Å": {"La–S": 2.98, "La–Sb": 3.18}, "neighbours": {"La1": "3 S at 3.02 Å and 3 Sb at 3.18 Å", "La2": "6 Sb (3 at 3.21 and 3 at 3.22 Å) [octahedron, angles 86 to 94°]", "La3": "6 S (3 at 2.98 and 3 at 3.01 Å) and 6 La (3 at 4.02 and 3 at 4.13 Å) [LaS₆ octahedron, angles 86 to 95°]", "Sb1 and Sb2": "6 La at 3.18 to 3.22 Å [octahedron, angles 86 to 94°]", "S1": "6 La at 2.98 Å [SLa₆ octahedron, angles 85 to 95°]", "S2": "6 La (3 at 3.01 and 3 at 3.02 Å) [SLa₆ octahedron, angles 86 to 94°]"}, "lowest_mixture_of_other_formulas": [{"formula": "LaS", "space_group": "Fm-3m", "share_of_atoms": 0.5, "formation_energy_eV_per_atom": -2.466, "structure_is_from": "the Materials Project"}, {"formula": "LaSb", "space_group": "Fm-3m", "share_of_atoms": 0.5, "formation_energy_eV_per_atom": -1.52, "structure_is_from": "the Materials Project"}], "energy_above_that_mixture_meV_per_atom": 45}, "structure": {"cell": {"a": 4.393, "c": 21.37}, "sites": [["La", "2c", 0, 0, 0.2749], ["La", "2d", "1/3", "2/3", 0.0919], ["La", "2d", "1/3", "2/3", 0.5728], ["Sb", "1a", 0, 0, 0], ["Sb", "2d", "1/3", "2/3", 0.8152], ["S", "1b", 0, 0, 0.5], ["S", "2d", "1/3", "2/3", 0.3513]], "relaxed_in": "r²SCAN+rVV10", "before_relaxation": {"source": "a calculated one from the Alexandria database", "space_group": "P-3m1", "cell": {"a": 4.396, "c": 21.507}, "sites": [["La", "2c", 0, 0, 0.2753], ["La", "2d", "1/3", "2/3", 0.092], ["La", "2d", "1/3", "2/3", 0.5729], ["Sb", "1a", 0, 0, 0], ["Sb", "2d", "1/3", "2/3", 0.8152], ["S", "1b", 0, 0, 0.5], ["S", "2d", "1/3", "2/3", 0.3512]]}}, "notes_on_the_results": {"notes": ["Through its 3 S, La1 shares edges with 3 La, and corners with 9 La (La–S–La 93 to 180°). Through its 6 S, La3 shares edges with 12 La, and corners with 6 La (La–S–La 180°). That count leaves out Sb.", "Another structure of this formula, one from Alexandria in space group R-3m, lies 6 meV per atom below the crystal. That structure has a formation energy of −1.954 eV per atom and 29.8 Å³ per atom, and is listed with 4 atoms in its primitive cell. On its own mesh of k-points, that structure's gap is zero in r²SCAN+rVV10.", "No lower state came from starting with parallel or opposed spins."], "on_the_method": {"known_error": "On compounds with a large volume per atom in our tests, it missed measured formation enthalpies by 0.06 eV per atom and volumes by 1.7% on average. Its competing phases and elements may have used any of our builds. Put on one zero, their energies agreed within 0.13 meV per atom in nine of ten, but about one magnetic run in fifty ended in another state."}}, "run_times": {"relaxation_and_ground_state": ["The learned potential PET-MAD, first guess at the structure, which DFT may not use (12 atoms): 11 s on 4 vCPUs (AMD EPYC).", "r²SCAN+rVV10 single point, 3 runs (12 atoms): from 18 s (36 k-points, spin-polarised) to 19 s (128 k-points, light settings) on 4 vCPUs (Intel Xeon), summing to 56 s.", "r²SCAN+rVV10 single point, 8 runs: from 13 s (12 atoms, 144 k-points, spin-polarised, light settings) to 26 s (24 atoms, 72 k-points, spin-polarised, light settings) on 16 vCPUs (Intel Xeon), summing to 2.3 min.", "r²SCAN+rVV10 relaxation (12 atoms, 144 k-points, 6 steps): 17 s on 16 vCPUs (Intel Xeon).", "r²SCAN+rVV10 single point with band energies (12 atoms, 162 k-points, bands at 77 k-points): 16 s on 16 vCPUs (Intel Xeon).", "r²SCAN+rVV10 single point with density of states (12 atoms, 98 k-points, 784-point k-mesh for the density of states): 15 s on 16 vCPUs (Intel Xeon).", "r²SCAN+rVV10+SOC single point with density of states (12 atoms, 98 k-points, 784-point k-mesh for the density of states): 62 s on 16 vCPUs (Intel Xeon).", "Together these used 71 vCPU-minutes."]}}